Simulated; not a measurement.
{"formula": "LiSn(CO3)(PO4)", "space_group": "P2_1/m", "property": "electric field gradients and quadrupole couplings", "method": {"name": "r²SCAN", "program": "dft", "known_error": "In our tests on 74 crystals, 83 quadrupole couplings of various elements lay typically 10% from the measured ones, and within 25% four times in five, though small ones can be far off."}, "notes": ["The gradients are for atoms at rest. Vzz is the tensor's principal value of largest size. A coupling is the size of eQVzz/h, for the isotope's tabulated quadrupole moment Q (Stone, IAEA, INDC(NDS)-0833, 2021). A site's number counts its element's sites in the structure's order.", "Spin–orbit coupling is left out, which can move the gradients at and beside Sn. In our tests it moved some heavy elements' by next to nothing, and Bi's in Bi₂Se₃ by over half.", "The remaining notes are on the crystal's structure and ground state.", "The gap in r²SCAN is typically 20 to 30% too narrow, by our tests."], "caution": "Some of these results are doubtful; see the notes after them.", "structure": {"cell": {"a": 5.012, "b": 6.457, "c": 8.599, "beta": 95.2}, "sites": [["Li", "2e", 0.1554, 0.25, 0.1025], ["Sn", "2e", 0.7805, 0.25, 0.6769], ["C", "2e", 0.6169, 0.25, 0.9466], ["P", "2e", 0.2577, 0.25, 0.4162], ["O", "2e", 0.1078, 0.25, 0.5614], ["O", "2e", 0.4641, 0.25, 0.8149], ["O", "2e", 0.5585, 0.25, 0.4685], ["O", "2e", 0.5327, 0.25, 0.0763], ["O", "2e", 0.8785, 0.25, 0.9238], ["O", "4f", 0.1848, 0.0654, 0.3067]], "relaxed_in": "r²SCAN", "starting_structure": "a calculated one from the Materials Project"}, "values": {"sites": {"Li": {"Vzz_1e21_V_per_m2": -0.18, "asymmetry": 0.87, "Vzz_axis": "at 26° to its shortest bond (to O)", "isotope": "7Li", "quadrupole_coupling_size_MHz": 0.174, "highest_NQR_line_MHz": 0.097}, "Sn": {"Vzz_1e21_V_per_m2": -8.15, "asymmetry": 0.7}, "C": {"Vzz_1e21_V_per_m2": 2.62, "asymmetry": 0.72}, "P": {"Vzz_1e21_V_per_m2": -0.38, "asymmetry": 0.97}, "O1": {"Vzz_1e21_V_per_m2": 12.9, "asymmetry": 0.01, "isotope": "17O", "quadrupole_coupling_size_MHz": 7.99, "highest_NQR_line_MHz": 2.4}, "O2": {"Vzz_1e21_V_per_m2": 11.5, "asymmetry": 0.07, "isotope": "17O", "quadrupole_coupling_size_MHz": 7.1, "highest_NQR_line_MHz": 2.13}, "O3": {"Vzz_1e21_V_per_m2": 11.1, "asymmetry": 0.22, "isotope": "17O", "quadrupole_coupling_size_MHz": 6.84, "highest_NQR_line_MHz": 2.03}, "O4": {"Vzz_1e21_V_per_m2": -12.5, "asymmetry": 0.67, "isotope": "17O", "quadrupole_coupling_size_MHz": 7.73, "highest_NQR_line_MHz": 2.16}, "O5": {"Vzz_1e21_V_per_m2": 12.0, "asymmetry": 0.18, "isotope": "17O", "quadrupole_coupling_size_MHz": 7.4, "highest_NQR_line_MHz": 2.21}, "O6": {"Vzz_1e21_V_per_m2": 10.8, "asymmetry": 0.54, "isotope": "17O", "quadrupole_coupling_size_MHz": 6.7, "highest_NQR_line_MHz": 1.91}}}, "ground_state": {"method": "r²SCAN", "program": "dft", "energy_above_hull_meV_per_atom": 48, "magnetic_order": "none"}, "notes_on_the_results": {"notes": ["Where the asymmetry is near 1, Vzz's sign and axis say little.", "The remaining notes are on the crystal's structure and ground state.", "The crystal's relaxation moved far from the starting structure.", "Learned potentials relaxed some other structures of this formula and put them higher, and DFT didn't calculate them, so one may still be lower."]}, "run_times": {"this_property": ["r²SCAN single point with electric field gradients (22 atoms, 144 k-points): 13 s on 16 vCPUs (Intel Xeon)."]}}